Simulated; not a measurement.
{"formula": "Ba2MgBiSb", "space_group": "Cmc2_1", "property": "lattice thermal conductivity", "of": {"temperature_K": 600}, "method": {"name": "the phonons' Boltzmann equation with three-phonon, four-phonon and isotope scattering, and wave-like tunnelling between branches, on forces from r²SCAN+rVV10", "program": "The DFT code, phono3py 4.13 and FourPhonon 1.3, with our own scripts for the force constants", "known_error": "In our test of r²SCAN near 300 K on 44 crystals that are bonded in three dimensions, it lay typically 13% above single crystals' measured values and 50% above polycrystals', and one in ten was off by a factor of 2."}, "notes": ["Ba and Mg are ordered here on sites with like surroundings, over which a real sample may mix them at random. The conductivity is the ordered model's. Scattering by disorder is left out, so the disordered alloy's may be several times lower, above all where it mixes unlike masses.", "The conductivity is a mean over directions, for the perfect lattice as it is at 0 K, whether or not that survives to this temperature.", "The force constants were fitted to the forces in 142 randomly displaced supercells, with Born charges found by perturbation theory with r²SCAN.", "The strongest bonds set the cubic forces' share, which says little of a loosely held atom.", "The carriers' medians are weighted by the heat that each mode carries, and that of the free path needn't be the product of the other two. These medians follow whichever modes still carry the heat, so more scattering can raise them.", "Branches are counted from the lowest at each wavevector.", "The phonons' mesh has 810 wavevectors, and a listed mode's share of the heat is that of all its equivalent wavevectors together. The modes nearest Γ also stand for the longer waves that the mesh misses, so their shares, and those of the lowest frequencies, depend on the mesh.", "Tunnelling between branches is in the conductivity, and is left out of the shares of the heat and of the medians.", "An element's sites are numbered in the order in which the structure lists them.", "Wavevectors q are in the reciprocal axes of the conventional cell. After ≡ comes the shortest equivalent one.", "The vibrations are calculated without spin–orbit coupling, which can shift them with such heavy atoms.", "The remaining notes are on the crystal's structure and ground state.", "The ground state's two gaps alone don't show whether spin–orbit coupling has inverted the bands.", "Without spin–orbit coupling, the gap in r²SCAN+rVV10 of a compound of Pb, Bi or Po can be far wider than the real one, as it is in PbTe and Bi₂Te₃.", "With spin–orbit coupling a gap in r²SCAN+rVV10 is usually too narrow, unless the bands are inverted, so it needn't be nearer the real one than the gap without."], "structure": {"cell": {"a": 4.957, "b": 18.597, "c": 8.423}, "sites": [["Ba", "4a", 0, 0.033, 0], ["Ba", "4a", 0, 0.2022, 0.3171], ["Mg", "4a", 0, 0.4085, 0.145], ["Bi", "4a", 0, 0.1693, 0.7258], ["Sb", "4a", 0, 0.44, 0.7946]], "relaxed_in": "r²SCAN+rVV10", "starting_structure": "a calculated one from the Open Quantum Materials Database"}, "values": {"conductivity_W_per_m_K": 0.8, "conductivity_by_axis_W_per_m_K": {"a": 1.0, "b": 0.59, "c": 0.76}, "isotopically_pure_conductivity_W_per_m_K": 0.8, "conductivity_in_100_nm_grains_W_per_m_K": 0.64, "conductivity_by_axis_within_one_100_nm_grain_W_per_m_K": {"a": 0.85, "b": 0.46, "c": 0.62}, "frequency_below_which_heat_is_carried_in_100_nm_grains_cm-1": {"50%": 33, "90%": 74}, "percent_of_heat_by_the_lowest_three_branches_in_100_nm_grains": 66, "lattice_thermal_diffusivity_mm2_per_s": 0.75, "isochoric_heat_capacity_MJ_per_m3_K": 1.06, "heat_carriers": {"median_free_path_nm": 14, "median_speed_km_per_s": 1.4, "median_lifetime_ps": 8.2, "percent_of_heat_capacity_that_carries_half_the_heat": 1.3}, "frequency_below_which_heat_is_carried_cm-1": {"50%": 28, "90%": 70}, "percent_of_heat_by_frequency_cm-1": {"0 to 10": 7, "10 to 20": 24, "20 to 30": 25, "30 to 40": 15, "40 to 50": 9, "50 to 60": 6, "60 to 70": 5, "70 to 80": 3, "80 to 90": 2, "over 90": 4}, "percent_of_heat_by_branch": {"1": 26, "2": 22, "3": 26, "4": 5, "5": 3, "6": 3, "7 to 30": 16}, "modes_that_carry_the_most_heat": [{"branch": 3, "at": "q = (1/15, 0, 0)", "equivalent_wavevectors": 2, "frequency_cm-1": 15, "speed_km_per_s": 3.4, "lifetime_ps": 54, "percent_of_heat": 3.6}, {"branch": 3, "at": "q = (0, 0, 1/9)", "equivalent_wavevectors": 2, "frequency_cm-1": 12, "speed_km_per_s": 2.5, "lifetime_ps": 79, "percent_of_heat": 2.8}, {"branch": 1, "at": "q = (1/15, 0, 1/9)", "equivalent_wavevectors": 4, "frequency_cm-1": 10, "speed_km_per_s": 1.5, "lifetime_ps": 99, "percent_of_heat": 2.3}, {"branch": 2, "at": "q = (1/15, 1/3, 1/9)", "equivalent_wavevectors": 8, "frequency_cm-1": 16, "speed_km_per_s": 1.8, "lifetime_ps": 32, "percent_of_heat": 2.2}, {"branch": 3, "at": "q = (0, 1/3, 1/9)", "equivalent_wavevectors": 4, "frequency_cm-1": 22, "speed_km_per_s": 2.8, "lifetime_ps": 22, "percent_of_heat": 2.2}, {"branch": 3, "at": "q = (1/15, 0, 1/9)", "equivalent_wavevectors": 4, "frequency_cm-1": 21, "speed_km_per_s": 3.2, "lifetime_ps": 20, "percent_of_heat": 2.2}, {"branch": 3, "at": "q = (0, 1/3, 0)", "equivalent_wavevectors": 2, "frequency_cm-1": 18, "speed_km_per_s": 2.9, "lifetime_ps": 26, "percent_of_heat": 2.0}, {"branch": 3, "at": "q = (1/15, 1/3, 1/9)", "equivalent_wavevectors": 8, "frequency_cm-1": 28, "speed_km_per_s": 3.1, "lifetime_ps": 7.6, "percent_of_heat": 1.6}], "heat_capacity_weighted_anharmonic_linewidth_percent_of_frequency": 4.0, "cubic_forces_at_classical_thermal_displacements_percent_of_harmonic": 27, "four_phonon_percent_of_heat_carrying_phonons_scattering": 13, "tunnelling_percent_of_conductivity": 12}, "ground_state": {"method": "r²SCAN+rVV10", "program": "dft", "energy_above_hull_meV_per_atom": 5, "magnetic_order": "none"}, "notes_on_the_results": {"notes": ["The conductivity would be 14% higher without four-phonon scattering, and 1% lower in the relaxation-time approximation.", "Our own correction for the longest sound waves, which phono3py's mesh samples poorly, gives 10% of the conductivity.", "The grains' walls are taken to scatter every phonon. The conductivity in grains includes 0.09 W/(m K) of tunnelling, which was calculated again with the walls' scattering added to the modes' widths. The values by axis within one grain include tunnelling.", "Tunnelling isn't calculated again for the mean values without four-phonon scattering and with one isotope of each element, but is held at 0.09 W/(m K).", "By the fitted force constants, the lowest optical mode at Γ is 47 cm⁻¹, moving the atoms mostly along a, with 53% of its kinetic energy on Bi and 43% on Ba (43% on Ba2); and the lowest mode of the waves that double the cell, at q = (1, 0, 1/2) ≡ (0, 1, 1/2), is 20 cm⁻¹, with 47% of its kinetic energy on Ba (34% on Ba2 and 13% on Ba1) and 43% on Bi. Under 40 cm⁻¹ the fit can be off by tens of cm⁻¹, and can hide a weak instability. A mode can be low because its atoms are heavy, so these shares needn't show which atom is held most loosely.", "A separate calculation of its harmonic spectrum, by frozen waves, found no imaginary mode at its own wavevectors."]}, "run_times": {"this_property": ["Drawing of randomly displaced supercells: 2 s on 4 vCPUs (AMD EPYC).", "r²SCAN+rVV10 single point, 146 runs: from 7 s (30 atoms, 8 k-points) to 32 s (50 atoms, 2×2×2 k-mesh) on 16 vCPUs, summing to 34 min.", "r²SCAN DFPT permittivity and Born charges with their ground state (10 atoms, 60 k-points, 225-point k-mesh for the density and further k-points of its own for the field's response): 76 s on 16 vCPUs (AMD EPYC).", "phono3py and FourPhonon, phonon Boltzmann transport with three-phonon scattering and randomly sampled four-phonon processes, after a fit of force constants to given forces (10 atoms, 810 three-phonon q-points): 2.6 min on 16 vCPUs (Intel Xeon).", "Together these used 10 vCPU-hours."]}}